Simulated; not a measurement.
{"formula": "ScAl3", "space_group": "Pm-3m", "property": "core-level shift in X-ray photoemission", "of": {"line": "Al 2p", "reference": "aluminium, in space group 225"}, "method": {"name": "r²SCAN without spin–orbit coupling, with a core electron lifted to the Fermi level on one atom in a supercell of 32 atoms, and the valence electrons relaxed (ΔSCF). Our own script subtracts the reference crystal's result", "program": "VASP 6.6.1", "known_error": "In our tests on 43 lines of metals it missed the measured shifts by 0.3 eV on average, and Pd's and Pt's in intermetallics were about 0.6 too high."}, "notes": ["A positive shift is a higher binding energy than the reference's. The initial-state part is from the level's depth in the ground state, and the screening part is positive where the hole is screened less well than in the reference. Satellites, vibrations and surfaces are left out.", "The level's depth is from the crystal's own cell, and the screening part from two runs of the supercell with the same settings, with the hole and without. There the hole's atom is a species of its own, and the others may have softer PAW files.", "The reference was calculated at its measured structure."], "caution": "The crystal's structure or ground state is in some doubt; see the notes after the results.", "structure": {"cell": {"a": 4.086}, "sites": [["Sc", "1a", 0, 0, 0], ["Al", "3c", 0, 0.5, 0.5]], "relaxed_in": "r²SCAN", "starting_structure": "a calculated one from the Materials Project"}, "values": {"binding_energy_from_the_fermi_level_eV": 72.39, "binding_energy_shift_eV": -0.31, "initial_state_part_eV": -0.32, "screening_part_eV": 0.02, "counted_from": "the Fermi level", "reference_counted_from": "the Fermi level"}, "ground_state": {"method": "r²SCAN", "program": "our DFT code", "energy_above_hull_meV_per_atom": 0, "magnetic_order": "none"}, "notes_on_the_results": {"notes": ["The remaining notes are on the crystal's structure and ground state.", "Learned potentials relaxed some other structures of this formula and put them higher, and DFT didn't calculate them, so one may still be lower."]}, "run_times": {"this_property": ["VASP, r²SCAN ground state with its core levels, 2 runs: 12 s (1 atom, 23×23×23 k-mesh) and 30 s (4 atoms, 3,456 k-points) on 16 vCPUs.", "VASP, r²SCAN ΔSCF core-level binding energy from a ground state and a core-hole run, 2 runs: 77 s (27 atoms, 4×4×4 k-mesh) and 3.4 min (32 atoms, 54 k-points) on 16 vCPUs (AMD EPYC).", "Together these used 86 vCPU-minutes.", "Its runs, timed or not, include those on its reference."]}}